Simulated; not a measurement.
{"material": "amorphous Hf₆₆Zr₂₆La₈ oxide", "family": "amorphous high-κ oxides", "design": {"base": "Hf", "second": "La", "second_percent": 8, "third": "Zr", "third_percent": 26, "fourth": null, "fourth_percent": 0, "nitrogen": 0}, "nominal_atomic_percent": {"Hf": 22.3, "La": 2.7, "O": 66.22, "Zr": 8.78}, "method": "The learned potential PET-MAD-S 1.6 cooled 6 melts of about 99 atoms (starting temperature 4200 to 4500 K) at 93 to 98 K/ps, with its pressure corrected to DFT's, to 45% of their starting temperature, and then to 300 K in a few ps. r²SCAN+rVV10 then relaxed each glass's atoms and volume at 0 K. Springs kept the hot anions from pairing. So fast a quench leaves more disorder than a real glass has, and the composition may really crystallise or unmix. VASP then calculated the cells in r²SCAN+rVV10 at one k-point, without spin. A cell counts as relaxed if no force is over 0.15 eV/Å. A learned potential proposes how the ions follow a strain or a field, and directions in which it slides are pinned. That can leave one cell's modulus a fifth too high. The moduli are Voigt's averages, an upper bound. Neighbours are counted within 1.32 times the cation's usual distance to its three nearest anions, and their means are over the cations. The mean bond length averages each kind of bond's median. The formation energy is from the elements' crystals and molecules, whose runs had their own cutoff and k-meshes, with no correction. The electrons' responses are plain r²SCAN's. The spectrum is of independent electrons on a finer mesh, with the empty bands raised by HSE06's shift. Tauc's line is fitted where α is 30,000 to 200,000 per cm, and no gap is given where it ends well below the cells' lowest transitions. The index is at 633 nm, from ε∞ in a finite field, with that spectrum's dispersion.", "check_against_measurements": {"summary": "Against measurements on dense films and bulk glasses of oxides and oxynitrides, this method's mean error, and its root-mean-square error in a change, were: density 1% low and 5% (45 cases); Young's modulus 18% low and 21% (29 cases); index 1% high and 3% (34 cases); dielectric constant κ 3% low and 37% (76 cases); Tauc gap 13% low and 23% (31 cases, and 1 with no value). Over amorphous materials of all sorts, they were 1% high and 2% for 50 bond lengths, and 1% high and 13% for 53 coordination numbers. No formation energy or thermal conductivity was compared.", "properties": {"density": {"bar": "met", "least_change_taken_as_resolved": "12%"}, "Young's modulus": {"bar": "missed, with an error in a change of 21% (23% among films), against a bar of 11% and 64% for predicting no change", "least_change_taken_as_resolved": "26%"}, "refractive index": {"bar": "missed, with an error in a change of 4.1% among films, against a bar of 3.5% and 19% for predicting no change", "least_change_taken_as_resolved": "7%"}, "dielectric constant κ": {"bar": "missed, with an error in a change of 37% (45% among films), against a bar of 15% and 90% for predicting no change", "least_change_taken_as_resolved": "57%"}, "Tauc gap": {"bar": "missed, with an error in a change of 23%, against a bar of 9% and 39% for predicting no change", "least_change_taken_as_resolved": "26%"}, "mean bond length": {"bar": "missed, with an error in a change of 2.7% among films, against a bar of 2% and 22% for predicting no change", "least_change_taken_as_resolved": "4%"}, "mean coordination number": {"bar": "missed, with an error in a change of 13% (15% among films), against a bar of 10% and 69% for predicting no change", "least_change_taken_as_resolved": "17%"}}}, "density_g_per_cm3": {"mean": 8.115, "standard_error": 0.066, "cells": 6}, "youngs_modulus_gpa": {"mean": 148.199, "standard_error": 5.564, "cells": 6}, "refractive_index": {"mean": 2.103, "standard_error": 0.006, "cells": 4}, "static_dielectric_constant": {"mean": 19.98, "standard_error": 0.745, "cells": 4}, "tauc_gap_ev": {"mean": 5.388, "standard_error": 0.035, "cells": 4}, "mean_coordination": {"mean": 6.45, "standard_error": 0.052, "cells": 6}, "mean_bond_length_angstrom": {"mean": 2.145, "standard_error": 0.005, "cells": 6}, "formation_energy_ev_per_atom": {"mean": -3.729, "standard_error": 0.007, "cells": 6}, "reuss_lower_bound_on_youngs_modulus_gpa": 137.479, "neighbours": {"Hf": {"O": {"number": 6.318, "median_distance_angstrom": 2.101}}, "La": {"O": {"number": 7.625, "median_distance_angstrom": 2.505}}, "O": {"Hf": {"number": 2.128, "median_distance_angstrom": 2.101}, "La": {"number": 0.311, "median_distance_angstrom": 2.505}, "Zr": {"number": 0.852, "median_distance_angstrom": 2.125}}, "Zr": {"O": {"number": 6.423, "median_distance_angstrom": 2.125}}}, "spectrum": {"note": "Near and below the gap it includes the defect states that so fast a quench leaves.", "photon_energy_ev": [4.4, 4.9, 5.4, 5.9, 6.4, 6.9, 7.4, 7.9, 8.4], "epsilon_2": [0.0, 0.0, 0.041, 0.46, 1.624, 3.223, 4.534, 5.282, 5.54]}, "notes_on_the_results": {"remarks": ["HSE06's highest filled and lowest empty levels at Γ, which may be a defect's, lie 5.25, 5.49, 4.98, 5.26 eV apart in the cells. It puts the six levels on each side of the gap 1.13 eV further apart, on average, than r²SCAN does.", "Tauc's line is fitted to the cells' mean r²SCAN spectrum of independent electrons, raised by that much, where α is 30,000 to 200,000 cm⁻¹. α first reaches 10,000 cm⁻¹ at 5.55 eV and 100,000 cm⁻¹ at 6.15 eV.", "The cells' own indices are 2.117, 2.101, 2.109, 2.087, and those cells' mean density is 8.068 g/cm³."]}, "run_times": ["melt and quench on the learned potential PET-MAD-S 1.6 (with VASP's single points, to correct its pressure), 6 runs (98 to 100 atoms): 7,912 to 17,747 s each on 4 vCPUs (AMD EPYC).", "r²SCAN+rVV10 relaxation in VASP, 6 runs (98 to 100 atoms): 315 to 3,295 s each on 16 vCPUs (AMD EPYC, Intel Xeon).", "r²SCAN response to a field in VASP, 4 runs (98 to 100 atoms): 1,465 to 4,091 s each on 16 vCPUs (AMD EPYC, Intel Xeon).", "r²SCAN+rVV10 force constants in VASP, 4 runs (98 to 100 atoms): 646 to 1,693 s each on 16 vCPUs (AMD EPYC).", "r²SCAN+rVV10 elastic constants in VASP, 6 runs (98 to 100 atoms): 1,091 to 2,172 s each on 16 vCPUs (AMD EPYC).", "HSE06 levels in VASP, 4 runs (98 to 100 atoms): 316 to 483 s each on 16 vCPUs (AMD EPYC, Intel Xeon).", "r²SCAN optical spectrum in VASP, 4 runs (98 to 100 atoms): 586 to 1,483 s each on 16 vCPUs (AMD EPYC, Intel Xeon)."]}